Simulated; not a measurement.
{"formula": "Sr2CePtO6", "space_group": "C2/m", "property": "band gap", "method": {"name": "HSE06, without phonons or spin–orbit coupling, but for the values that name the coupling", "program": "dft", "known_error": "In our three tests on gaps that end in an empty f level, HSE06 without spin–orbit coupling lay 0 to 1.1 eV above the measured optical gap."}, "notes": ["If this gap lies between the filled and the empty d levels of Pt, excitations within that shell can absorb light far below it.", "HSE06's band edges were sought on its k-mesh, at points where the ground state's bands lie at or near their edges, and where its own levels pointed to a narrower gap. So a place that symmetry doesn't fix is usually taken from those bands, and is only rough.", "The change that spin–orbit coupling makes to the gap is from HSE06 made self-consistent with it.", "Coordinates of k are in the reciprocal axes of the conventional cell."], "values": {"band_gap_eV": 3.18, "gap_type": "indirect", "valence_top_at": "zone-boundary point k = (1, 0, 0)", "conduction_bottom_at": "near k = (0.5, 0, −0.5)", "least_direct_gap_eV": 3.32, "least_direct_gap_at": "zone-boundary point k = (1, 0, 0)", "band_gap_with_spin_orbit_eV": 3.04, "least_direct_gap_with_spin_orbit_eV": 3.1}, "structure": {"cell": {"a": 10.041, "b": 5.819, "c": 5.914, "beta": 125}, "sites": [["Sr", "4i", 0.2456, 0, 0.7338], ["Ce", "2a", 0, 0, 0], ["Pt", "2d", 0, 0.5, 0.5], ["O", "4i", 0.2632, 0, 0.1808], ["O", "8j", 0.0455, 0.2599, 0.3088]], "relaxed_in": "r²SCAN", "starting_structure": "a calculated one, made by putting other elements into a structure from the Materials Project or the Crystallography Open Database and relaxing it with the learned potential PET-OMat"}, "ground_state": {"method": "r²SCAN", "program": "dft", "energy_above_hull_meV_per_atom": 6, "band_gap_eV": 1.67, "band_gap_with_spin_orbit_eV": 1.46, "magnetic_order": "none"}, "notes_on_the_results": {"notes": ["The remaining notes are on the crystal's structure and ground state.", "The crystal lies 6 meV per atom above another structure of this formula, one from Alexandria in space group P2_1/c."]}, "run_times": {"this_property": ["HSE06 single point with band energies, 2 runs (10 atoms): 21 s (3×3×3 k-mesh, bands at 3 k-points) and 52 s (4×4×4 k-mesh, bands at 2 k-points) on 16 vCPUs (Intel Xeon).", "HSE06+SOC single point with band energies (10 atoms, 3×3×3 k-mesh, bands at 3 k-points): 78 s on 16 vCPUs (Intel Xeon).", "Together these used 40 vCPU-minutes."]}}